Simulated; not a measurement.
{"formula": "Na2YPaTe4", "space_group": "P2/m", "property": "plasma frequency and Fermi velocity", "method": {"name": "r²SCAN+rVV10", "program": "The DFT code and BoltzTraP2 26.3.1", "known_error": "In our tests on 28 metals, its plasma frequencies missed the measured ones by 13% in the median and were mostly too high, most of all in the magnets Fe and FeSn, at 1.7 and 2.6 times the measured."}, "notes": ["BoltzTraP2 interpolated the bands from 306 irreducible k-points. The sums over the Fermi surface are at 300 K, without spin–orbit coupling. The plasma frequency is Drude's, unscreened. All electrons are taken to have one mean free path λ, which isn't calculated. Correlations that make electrons heavier are left out.", "In reality an actinide's 5f bands are much changed by spin–orbit coupling and by correlation, which are left out, so these figures are only a rough guide wherever those bands reach the Fermi level.", "These are the figures of the magnetic order that is given, and can change much with that order.", "The remaining notes are on the crystal's structure and ground state.", "Few compounds of Pa have been made, so a missing competing phase is likelier than usual.", "A partly filled 5f shell has several states in r²SCAN, and a calculation can end in one that is up to 0.1 eV per atom above the lowest, with another gap and another ranking of the magnetic orders. In our tests, r²SCAN's volumes for metals with moments on uranium, plutonium or americium ran from 6% too small to 15% too large.", "The ground state's moments on protactinium are the spins alone, without the orbital moments that spin–orbit coupling brings. The real moments on protactinium, and their order, may be quite different, and in many such metals they vanish.", "DFT can miss strong correlation in the 5f bands of protactinium, so the real states at the Fermi level may be quite different.", "r²SCAN+rVV10 can give a metal moments that are too large, or that the real one lacks, and can choose the wrong order."], "caution": "Some of these results are doubtful; see the notes after them.", "structure": {"cell": {"a": 7.674, "b": 4.342, "c": 7.917, "beta": 108.14}, "sites": [["Na", "1a", 0, 0, 0], ["Na", "1e", 0.5, 0.5, 0], ["Y", "1f", 0, 0.5, 0.5], ["Pa", "1g", 0.5, 0, 0.5], ["Te", "2m", 0.2425, 0, 0.7384], ["Te", "2n", 0.2475, 0.5, 0.2572]], "relaxed_in": "r²SCAN+rVV10", "starting_structure": "a calculated one from the Alexandria database"}, "values": {"plasma_frequency_eV": 0.93, "rms_fermi_velocity_1e5_m_per_s": 2.15, "resistivity_times_mean_free_path_1e-16_ohm_m2": 127, "lowest_plasma_frequency_eV": 0.38, "highest_plasma_frequency_eV": 1.33, "resistivity_times_mean_free_path_along_best_axis_1e-16_ohm_m2": 67.2, "resistivity_times_mean_free_path_along_worst_axis_1e-16_ohm_m2": 736}, "ground_state": {"method": "r²SCAN+rVV10", "program": "dft", "energy_above_hull_meV_per_atom": 23, "magnetic_order": "antiferromagnetic"}, "notes_on_the_results": {"notes": ["The plasma frequency is 1.33 eV along a, 0.84 along b and 0.38 normal to the ab plane, with a root mean square of 0.93. On their own k-mesh, these sums have 0.23 states per eV and atom at the Fermi level.", "The resistivity times λ is 67.2 × 10⁻¹⁶ Ω m² along a, 136 along b and 736 normal to the ab plane, with a harmonic mean of 127.", "In this method it has few carriers, whose number rests on a slight overlap of the bands, so these figures are only rough.", "The remaining notes are on the crystal's structure and ground state.", "Spin–orbit coupling takes the ground state's density of states at the Fermi level from 0.25 to 0.32 per eV per atom."]}, "run_times": {"this_property": ["r²SCAN+rVV10 single point with band energies, 5 runs (16 atoms, 210 k-points, spin-polarised): from 36 s (bands at 50 k-points) to 3.4 min (bands at 320 k-points) on 16 vCPUs, summing to 9.6 min.", "BoltzTraP2, band interpolation and Boltzmann transport, 3 runs (16 atoms, 12 bands): from 3 s (50 irreducible k-points) to 3 s (306 irreducible k-points) on 4 vCPUs (AMD EPYC), summing to 9 s.", "Together these used 2.6 vCPU-hours."]}}